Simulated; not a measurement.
{"material": "amorphous SiO₂/largely crystalline HfO₂ with an oxide layer of 75% P and 25% La", "family": "dipole layers between amorphous silica and largely crystalline hafnia", "design": {"dopant": "La", "codopant": "P", "share": 75}, "added_cations_1e14_per_cm2": {"La": 1.81, "P": 5.44}, "method": "Learned potentials made this structure. NEP89 quenched the two films, and PET-MAD relaxed them, and then, with every mass set to 25 u, melted the middle of the stack at 5000 K, held it at 3200 K for 4.5 ps, cooled it to 1400 K in 9 ps and then to 100 K, and relaxed it. r²SCAN at 500 eV (PAW, Γ point, dipole correction) then relaxed it for up to 12 steps, towards 0.12 eV/Å. Atoms tagged 0 stayed where the potentials put them, and those tagged 2 moved as one body. The undoped stacks' and crystalline oxides' values were calculated beforehand in the DFT code, with the same PAW files. A threshold shift is the vacuum step of a blank, which is the same stack with a layer of HfO₂, less this stack's. In trials with P alone, no chain of bonds joined the silica to the hafnia in 3 of 16 cells. The shift of such a cell is that of two separate faces with the oxide between them, and not of a bonded gate stack.", "check_against_measurements": "This method missed its check: for six elements, differences between mean shifts were 0.32 V off, where 0.25 was allowed and predicting no change gives 0.44. That supports a large change's direction, and not its size. The other quantities are unchecked. No measured shift was compared for P.", "limits": "There is no silicon channel, gate metal or fixed charge, and the layer was put at the interface by hand. The potentials have no explicit long-range electrostatics. PET-MAD's energies favour large dipoles more than r²SCAN's do, so it probably exaggerates differences between layers. The slab's free faces can set its gap. The melt's height is fixed by an assumed volume for each oxide, which the added thickness mostly repeats.", "note": "This is one small glass. Its step scatters from glass to glass by 0.6 to 1.2 V, depending on the layer, so only the mean of many is a prediction. A state's shares are as the DFT code divides it among the atoms, and another division would give other shares.", "zero_of_the_shifts": "The blank only adds HfO₂ to HfO₂, which should shift nothing, yet its vacuum step lies 0.26 ± 0.05 V from that of the stack with no layer, for an unknown cause. So the zero of these shifts is unsure by about that much, and those from the blank were mostly more negative than the measured ones.", "threshold_shift_of_all_cells_V": {"mean": -0.51, "standard_error": 0.103, "cells": 127, "mean_from_the_stack_with_no_layer": -0.246}, "r2SCAN": {"vacuum_step_hafnia_less_silica_eV": -0.105, "slab_gap_eV": 3.748, "highest_filled_state_shares": {"Si": 0.0, "O": 0.95, "Hf": 0.05, "P": 0.0, "La": 0.0}, "lowest_empty_state_shares": {"Si": 0.03, "O": 0.15, "Hf": 0.0, "P": 0.0, "La": 0.82}, "threshold_shift_V": -1.291, "largest_force_left_eV_per_angstrom": 0.092, "dopants": {"La": {"effective_coordination_number": 4.02, "oxygen_bond_angstrom": 2.333, "share_of_its_oxygens_on_Si": 0.56, "share_of_its_oxygens_on_Hf": 0.0}, "P": {"effective_coordination_number": 3.95, "oxygen_bond_angstrom": 1.539, "share_of_its_oxygens_on_Si": 0.04, "share_of_its_oxygens_on_Hf": 0.74}}, "Si_O_Si_bridges": 46, "oxygens_on_one_Si": 4, "O_O_bonds": 0}, "structure_from_the_learned_potentials": {"cell_angstrom": [10.5, 10.5, 30.0], "elements": "Si O O Si O O O O O O O O O O Si O O O O Si O Si O Si O O O Si O O Si O Si Si O O O O O Si O O Si Si Si Si Si O O O O O O Si Si O O O Si Si Si Si O O O O O O Si Si O O O O Hf O O Hf Hf O O Hf O O O O O Hf Hf O O Hf Hf O O Hf O O O O O Hf O O O Hf Hf Hf O O Hf O O O Hf O O O O O O O O Hf O Hf Hf Hf Hf O O O O O O O O Hf Hf Hf Hf O O O O P O La O O O P O O O O P O O O O O P P O O O O La P", "tags": "10011111001101001000000010101101100110010001010000011001001111001111100122122122222111111222112121112121222112121222112211221121211122121222111111111111111111111111111111", "positions_angstrom": [[5.479, 5.307, 9.825], [6.033, 1.217, 6.239], [3.886, 8.082, 8.554], [3.044, 3.403, 10.913], [1.382, 1.044, 11.719], [0.509, 6.524, 11.808], [10.282, 0.297, 9.739], [6.973, 4.932, 10.346], [4.447, 2.524, 7.965], [1.002, 2.716, 5.202], [3.393, 2.658, 12.364], [7.399, 2.81, 11.658], [8.086, 0.843, 7.924], [1.525, 7.791, 9.698], [3.244, 1.565, 8.495], [6.092, 9.52, 7.771], [1.714, 4.256, 11.224], [9.304, 9.105, 7.973], [6.905, 5.936, 5.967], [1.547, 9.244, 5.806], [5.449, 5.414, 8.218], [9.769, 4.477, 8.434], [0.288, 3.91, 7.334], [2.596, 6.413, 5.928], [6.555, 0.001, 12.3], [10.462, 9.365, 5.526], [7.957, 9.802, 10.191], [6.982, 0.121, 6.941], [4.884, 5.641, 12.951], [4.398, 4.185, 10.461], [2.14, 1.703, 5.816], [9.414, 4.508, 11.606], [4.519, 6.934, 12.086], [4.805, 9.402, 8.742], [7.857, 9.764, 5.872], [8.898, 3.414, 9.323], [2.926, 7.345, 11.927], [8.753, 5.523, 7.744], [1.642, 5.239, 5.33], [2.638, 1.204, 12.715], [5.622, 3.816, 6.066], [9.032, 7.354, 5.91], [8.516, 5.862, 6.18], [8.001, 9.838, 11.848], [4.952, 2.414, 6.414], [0.168, 0.065, 11.317], [9.152, 8.893, 6.338], [4.192, 6.049, 5.909], [2.104, 0.169, 5.264], [2.278, 7.878, 5.224], [9.487, 4.816, 5.319], [2.797, 2.176, 9.904], [0.747, 9.08, 11.731], [5.515, 5.344, 6.582], [2.284, 7.912, 8.306], [5.066, 9.643, 10.325], [2.138, 6.531, 7.484], [2.01, 1.713, 7.453], [8.901, 10.316, 8.973], [1.515, 7.729, 11.293], [0.324, 5.088, 11.049], [8.157, 3.842, 10.728], [3.814, 0.082, 8.332], [1.738, 9.137, 7.409], [0.172, 5.323, 9.475], [9.315, 0.295, 12.176], [5.059, 6.679, 10.548], [3.85, 0.158, 12.5], [5.136, 9.79, 11.939], [0.465, 4.179, 5.744], [3.65, 2.209, 5.467], [5.142, 8.332, 12.618], [7.357, 10.072, 24.732], [2.109, 3.06, 24.749], [0.763, 9.784, 19.102], [2.109, 10.065, 24.737], [4.552, 6.557, 24.798], [7.793, 8.488, 20.317], [5.981, 3.061, 23.258], [9.796, 3.064, 24.795], [7.356, 3.068, 24.725], [0.736, 10.066, 23.265], [9.798, 6.568, 24.789], [7.411, 0.625, 15.839], [9.675, 9.408, 17.448], [2.596, 0.348, 18.889], [6.284, 3.164, 21.173], [7.644, 4.619, 20.614], [2.425, 4.739, 20.732], [2.109, 6.568, 24.748], [4.552, 3.055, 24.793], [0.738, 3.067, 23.274], [2.605, 1.266, 20.774], [4.531, 9.32, 17.873], [10.122, 4.815, 22.98], [3.686, 0.358, 17.081], [2.145, 8.313, 22.786], [7.962, 0.121, 19.106], [0.926, 0.004, 20.921], [6.591, 2.94, 15.042], [7.393, 8.315, 22.781], [2.247, 6.798, 17.617], [10.12, 8.317, 22.974], [6.152, 5.345, 19.423], [2.148, 4.818, 22.793], [8.651, 8.316, 24.363], [3.401, 1.308, 24.371], [10.345, 3.261, 19.198], [1.436, 5.17, 18.995], [7.395, 4.823, 22.776], [6.993, 1.389, 20.449], [4.552, 10.058, 24.796], [0.922, 6.239, 21.268], [9.798, 10.066, 24.788], [8.648, 1.316, 24.36], [7.392, 1.316, 22.774], [6.465, 9.945, 21.096], [10.247, 3.755, 17.126], [10.12, 1.319, 22.976], [4.865, 1.309, 22.974], [7.857, 7.879, 18.311], [5.318, 1.07, 19.424], [4.87, 4.812, 22.983], [3.401, 8.307, 24.371], [8.557, 2.754, 20.108], [10.306, 6.669, 19.772], [8.648, 4.815, 24.363], [4.777, 9.712, 19.795], [5.982, 10.061, 23.263], [3.412, 3.07, 20.5], [3.655, 10.183, 21.272], [5.672, 7.727, 19.932], [2.145, 1.32, 22.786], [4.869, 8.309, 22.98], [1.542, 5.353, 16.338], [7.358, 6.567, 24.742], [1.765, 8.925, 16.983], [0.739, 6.566, 23.271], [5.987, 6.562, 23.268], [3.404, 4.809, 24.376], [8.824, 0.794, 17.4], [8.283, 6.63, 20.842], [9.277, 4.943, 19.403], [4.156, 6.417, 18.268], [10.342, 1.161, 15.692], [2.347, 8.686, 15.536], [8.281, 8.425, 12.532], [9.728, 7.452, 13.959], [3.313, 9.869, 15.321], [0.958, 3.336, 15.0], [10.428, 1.309, 18.539], [0.336, 4.513, 15.944], [1.552, 7.879, 19.197], [9.907, 5.267, 15.028], [10.113, 6.983, 17.61], [3.075, 7.358, 15.758], [8.988, 7.991, 17.281], [2.152, 1.745, 16.566], [7.434, 2.412, 17.413], [9.745, 8.656, 20.071], [8.494, 7.885, 15.863], [0.891, 3.126, 20.929], [6.626, 1.917, 16.179], [1.161, 1.826, 15.433], [1.247, 8.594, 14.49], [5.149, 1.597, 16.51], [1.923, 1.284, 14.16], [4.061, 6.016, 20.697], [5.771, 3.546, 13.023], [5.008, 6.353, 19.542]]}, "structure_after_r2SCAN": {"cell_angstrom": [10.5, 10.5, 30.0], "elements": "Si O O Si O O O O O O O O O O Si O O O O Si O Si O Si O O O Si O O Si O Si Si O O O O O Si O O Si Si Si Si Si O O O O O O Si Si O O O Si Si Si Si O O O O O O Si Si O O O O Hf O O Hf Hf O O Hf O O O O O Hf Hf O O Hf Hf O O Hf O O O O O Hf O O O Hf Hf Hf O O Hf O O O Hf O O O O O O O O Hf O Hf Hf Hf Hf O O O O O O O O Hf Hf Hf Hf O O O O P O La O O O P O O O O P O O O O O P P O O O O La P", "tags": "10011111001101001000000010101101100110010001010000011001001111001111100122122122222111111222112121112121222112121222112211221121211122121222111111111111111111111111111111", "positions_angstrom": [[5.511, 5.317, 9.828], [6.033, 1.217, 6.239], [3.886, 8.082, 8.554], [3.079, 3.428, 10.892], [1.405, 1.055, 11.735], [0.512, 6.535, 11.793], [10.304, 0.298, 9.738], [7.013, 4.961, 10.326], [4.447, 2.524, 7.965], [1.002, 2.716, 5.202], [3.456, 2.675, 12.318], [7.374, 2.814, 11.625], [8.086, 0.843, 7.924], [1.506, 7.813, 9.683], [3.244, 1.565, 8.495], [6.092, 9.52, 7.771], [1.748, 4.28, 11.212], [9.304, 9.105, 7.973], [6.905, 5.936, 5.967], [1.547, 9.244, 5.806], [5.449, 5.414, 8.218], [9.769, 4.477, 8.434], [0.288, 3.91, 7.334], [2.596, 6.413, 5.928], [6.582, -0.014, 12.299], [10.462, 9.365, 5.526], [7.986, 9.802, 10.199], [6.982, 0.121, 6.941], [4.868, 5.637, 12.925], [4.421, 4.199, 10.418], [2.14, 1.703, 5.816], [9.445, 4.458, 11.592], [4.527, 6.936, 12.068], [4.805, 9.402, 8.742], [7.857, 9.764, 5.872], [8.898, 3.405, 9.304], [2.936, 7.348, 11.888], [8.753, 5.523, 7.744], [1.642, 5.239, 5.33], [2.696, 1.235, 12.687], [5.622, 3.816, 6.066], [9.032, 7.354, 5.91], [8.516, 5.862, 6.18], [8.035, 9.839, 11.859], [4.952, 2.414, 6.414], [0.191, 0.084, 11.322], [9.152, 8.893, 6.338], [4.192, 6.049, 5.909], [2.104, 0.169, 5.264], [2.278, 7.878, 5.224], [9.487, 4.816, 5.319], [2.798, 2.193, 9.893], [0.767, 9.087, 11.745], [5.515, 5.344, 6.582], [2.284, 7.912, 8.306], [5.1, 9.632, 10.312], [2.138, 6.531, 7.484], [2.01, 1.713, 7.453], [8.914, 10.32, 8.979], [1.52, 7.73, 11.274], [0.337, 5.086, 11.052], [8.165, 3.838, 10.717], [3.814, 0.082, 8.332], [1.738, 9.137, 7.409], [0.173, 5.321, 9.475], [9.339, 0.318, 12.177], [5.083, 6.692, 10.536], [3.867, 0.161, 12.424], [5.165, 9.784, 11.928], [0.465, 4.179, 5.744], [3.65, 2.209, 5.467], [5.153, 8.327, 12.608], [7.905, 10.474, 24.8], [2.657, 3.463, 24.817], [1.222, 10.218, 19.213], [2.657, 10.467, 24.805], [5.101, 6.96, 24.866], [8.301, 8.87, 20.441], [6.53, 3.463, 23.326], [10.345, 3.466, 24.863], [7.905, 3.47, 24.793], [1.284, 10.468, 23.333], [10.346, 6.97, 24.857], [7.76, 0.697, 15.958], [10.151, 9.739, 17.513], [3.041, 0.782, 18.928], [6.836, 3.568, 21.25], [8.156, 5.029, 20.657], [2.947, 5.134, 20.8], [2.657, 6.97, 24.816], [5.101, 3.458, 24.861], [1.287, 3.469, 23.342], [3.134, 1.668, 20.835], [4.976, 9.679, 17.952], [10.67, 5.217, 23.048], [3.974, 0.531, 17.045], [2.693, 8.715, 22.853], [8.429, 0.413, 19.214], [1.434, 0.423, 21.017], [6.944, 2.927, 14.944], [7.942, 8.717, 22.848], [2.68, 7.108, 17.671], [10.668, 8.719, 23.042], [6.656, 5.755, 19.474], [2.696, 5.22, 22.86], [9.2, 8.718, 24.43], [3.949, 1.71, 24.438], [10.83, 3.617, 19.238], [1.995, 5.586, 19.034], [7.943, 5.225, 22.844], [7.526, 1.78, 20.566], [5.1, 10.46, 24.864], [1.445, 6.643, 21.316], [10.346, 10.468, 24.856], [9.196, 1.718, 24.427], [7.94, 1.718, 22.842], [6.98, 10.334, 21.196], [10.678, 4.088, 17.172], [10.669, 1.721, 23.043], [5.413, 1.711, 23.042], [8.484, 8.109, 18.454], [5.868, 1.507, 19.553], [5.419, 5.214, 23.051], [3.949, 8.71, 24.439], [9.038, 3.132, 20.077], [10.816, 7.081, 19.845], [9.197, 5.217, 24.43], [5.33, 10.149, 19.839], [6.531, 10.464, 23.331], [3.951, 3.476, 20.638], [4.176, 10.575, 21.294], [6.194, 8.134, 19.961], [2.693, 1.722, 22.854], [5.417, 8.711, 23.048], [2.06, 5.55, 16.387], [7.906, 6.969, 24.81], [2.287, 9.45, 16.946], [1.287, 6.968, 23.339], [6.536, 6.964, 23.336], [3.952, 5.211, 24.444], [9.214, 1.101, 17.478], [8.789, 7.003, 20.948], [9.826, 5.333, 19.493], [4.646, 6.835, 18.304], [10.603, 1.49, 15.766], [2.728, 9.012, 15.493], [8.357, 8.445, 12.553], [9.989, 7.756, 14.003], [3.78, 10.096, 15.177], [1.294, 3.598, 14.993], [10.846, 1.644, 18.591], [0.801, 4.814, 15.98], [2.024, 8.298, 19.185], [10.393, 5.629, 15.093], [10.717, 7.326, 17.624], [3.363, 7.645, 15.762], [9.536, 8.3, 17.364], [2.496, 1.991, 16.503], [7.786, 2.64, 17.338], [10.255, 9.054, 20.194], [8.966, 8.174, 15.976], [1.412, 3.524, 20.946], [6.973, 2.007, 16.172], [1.439, 2.086, 15.441], [1.562, 8.913, 14.523], [5.495, 1.748, 16.524], [2.047, 1.429, 14.147], [4.57, 6.431, 20.73], [5.834, 3.568, 13.101], [5.511, 6.769, 19.57]]}, "run_times": ["melt and quench of 2 cells with the learned potential PET-MAD, 64 runs (170 atoms): 2,454 to 5,757 s each on 4 vCPUs (AMD EPYC, Intel Xeon).", "r²SCAN relaxation, 128 runs (170 atoms): 108 to 1,222 s each on 16 vCPUs (AMD EPYC, Intel Xeon).", "HSE06 single point, 4 runs (170 atoms): 408 to 921 s each on 16 vCPUs (AMD EPYC, Intel Xeon)."]}